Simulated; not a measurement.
{"formula": "Mg2GeO4", "space_group": "Fd-3m", "property": "point defect", "of": {"defect": "O vacancy"}, "method": {"name": "HSE06 supercell at one k-point, with the atoms held where r²SCAN left them after a search in PBEsol, and corrected for its size", "program": "VASP 6.6.1, with our DFT code for the band gap and the permittivities, and pydefect 0.10.1 for the correction", "known_error": "Seven anion vacancies' levels were 0.5 eV from measured ones on average."}, "notes": ["Charges from +2 to 0 were calculated, in a supercell of 84 atoms whose images lie 10.1 Å apart. There, at one mean-value k-point, away from Γ, VASP relaxed six defect structures with PBEsol, and then, with r²SCAN, the best at each charge that the defect held. A relaxation stops, often at its first step in the second functional, once it is predicted to gain under 4 meV more in the first or 8 meV in the second, and that gain is counted. One that runs out of steps may have up to 50 meV left. The size correction (after Kumagai and Oba) uses a static permittivity of 8.0.", "The remaining notes are on the crystal's structure and ground state.", "The measured crystal that matches it was made under high pressure, and may be only metastable at normal pressure.", "The gap in r²SCAN is typically 20 to 30% too narrow, by our tests."], "caution": "Some of these results are doubtful; see the notes after them.", "values": {"host_band_gap_eV": 5.22, "stable_charges": [2, 1, 0], "further_charges_may_be_stable": true, "transition_levels": [{"charges": "+2/+1", "above_valence_band_eV": 2.23, "below_conduction_band_eV": 2.99}, {"charges": "+1/0", "above_valence_band_eV": 2.51, "below_conduction_band_eV": 2.71}]}, "structure": {"origin_choice": 2, "cell": {"a": 8.248}, "sites": [["Mg", "16c", 0, 0, 0], ["Ge", "8b", 0.375, 0.375, 0.375], ["O", "32e", 0.2502, 0.2502, 0.2502]], "relaxed_in": "r²SCAN", "starting_structure": "a measured one from the Crystallography Open Database"}, "ground_state": {"method": "r²SCAN", "program": "our DFT code", "energy_above_hull_meV_per_atom": 0, "magnetic_order": "none"}, "notes_on_the_results": {"notes": ["VASP then ran HSE06 on three of the defect's structures and on the perfect cell, with the atoms held. Those are the states that were stable in r²SCAN or might become so, and the hybrid hasn't tested any other charge. The valence-band top is the perfect cell's highest level, moved by r²SCAN's step from its k-point to the true top, and the gap of 5.2 eV is HSE06's by our DFT code.", "As the Fermi level rises through the gap, the defect's charge goes from +2 to +1, then 0. (+2/+1) lies 2.23 eV above the valence-band top and 2.99 eV below the conduction-band bottom. (+1/0) lies 2.51 eV above the valence-band top and 2.71 eV below the conduction-band bottom. No negative state was found to be stable in the gap.", "Counting from the valence-band top, the study from r²SCAN's energies, in the same gap, has (+2/+1) at 2.12 eV; (+1/0) at 2.55 eV.", "At a charge of +2, its nearest Ge (at first 1.78 Å away) moves about 0.85 Å outwards, and its 3 nearest Mg (at first 2.06 Å away) move about 0.2 Å outwards. At a charge of +1, with one unpaired electron and 43% of the atoms' spin on one Ge, its nearest Ge (at first 1.78 Å away) moves about 0.05 Å outwards, and its 3 nearest Mg (at first 2.06 Å away) move about 0.15 Å outwards. At a charge of 0, its nearest Ge (at first 1.78 Å away) moves about 0.2 Å inwards, and its 3 nearest Mg (at first 2.06 Å away) move about 0.1 Å outwards.", "No run was made at a negative charge, since the search stops where PBEsol shows no level of the defect's own for more electrons, so such a state isn't ruled out.", "HSE06 often makes so wide a gap too narrow, by a few tenths of an eV or, in the widest, by over 2 eV, so levels may lie further from one edge or both than is given, and one just inside the true gap may be missed.", "The remaining notes are on the crystal's structure and ground state.", "Learned potentials relaxed some other structures of this formula and put them higher, and DFT didn't calculate them, so one may still be lower."]}, "run_times": {"this_property": ["Our DFT code, r²SCAN single point (14 atoms, 4×4×4 k-mesh): 2 s on 4 vCPUs (AMD EPYC).", "Our DFT code, HSE06 single point (14 atoms, 4×4×4 k-mesh): 8 s on 16 vCPUs (AMD EPYC).", "Our DFT code, r²SCAN single point with band energies (14 atoms, 5×5×5 k-mesh, bands at 4 k-points): 2 s on 4 vCPUs (AMD EPYC).", "Our DFT code, r²SCAN DFPT Γ-point phonons, permittivity and Born charges with their ground state (14 atoms, 4×4×4 k-mesh, 4×4×4 k-mesh for the field's response in a reduced basis): 1.7 min on 16 vCPUs (Intel Xeon).", "pydefect, finite-size charge corrections, 8 runs: 1 to 3 s each on 4 vCPUs (Intel Xeon), summing to 16 s.", "Its runs, timed or not, include those on the perfect crystal, and the semilocal search for the defect's structures."]}}